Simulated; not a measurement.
{"property": "capture of carriers at a defect's level", "host": "wurtzite GaN", "formula": "GaN", "space_group": "P6_3mc", "defect": "an interstitial O", "symbol": "O_i", "level": "(+1/0)", "series": ["Capture at the levels of O_i in wurtzite GaN", "Capture at the (+1/0) level of O_i in wurtzite GaN, alone and with a neighbouring defect", "Capture at the (+1/0) level of interstitials in wurtzite GaN", "Capture at the (+1/0) level of interstitial O, in several hosts"], "method": "Every value is calculated by DFT, and not measured, in our plane-wave PAW DFT code. Each is under its method's name: the screened hybrid HSE06; DD-r²SCAN, which is r²SCAN with a share of 1/ε∞ = 0.184 of unscreened exact exchange; the middle-range hybrid HISS; or plain r²SCAN, whose gap is too narrow. The cell has 156 sites, on r²SCAN's lattice, with one mean-value k-point and smooth cutoffs centred on 510 eV (HSE06 and HISS) and 540 eV (DD-r²SCAN and r²SCAN). Each charge's start came from a search of many sites, shapes and spins in r²SCAN and HSE06. HSE06 relaxed those starts. To find two states that a downhill path joins, one charge's structure is then given the other charge and relaxed. Each method relaxed both states at those spins, and followed each along the line through the minima, with closed shells kept unpolarised. Lower electronic states were searched for at both minima's structures, and not at the other points. The points take a looser SCF tolerance than the default, which moved a test's energy by under 0.2 meV. Where the carrier leaves its orbital on the defect, the difference of the two curves is extended as a straight line. Levels have Kumagai and Oba's correction (Phys. Rev. B 89, 195205), and count from that method's own band edges. The ions beyond the cell are added, as a second vibration that a point charge displaces, to the relaxation energies, Huang–Rhys factors, light, barriers and cross-sections. Cross-sections follow Alkauskas, Yan and Van de Walle (Phys. Rev. B 90, 075202), on each method's anharmonic curves. All take HSE06's electron–phonon coupling with the bands within 26 meV of the edge, uncorrected for the cell's charge, and a point charge's Sommerfeld factor at HSE06's harmonic mean mass. That analysis is by our own code. There is no spin–orbit coupling, dispersion term, vibrational entropy or narrowing of the gap by vibrations.", "lab_check": {"result": "This kind missed most of the marks that were set before it was compared with measurements. Only its levels passed. The figures are HSE06's, mostly for Si, Ge and GaN, and no gate oxide or silicon nitride was checked.", "levels": "Passed in HSE06 and DD-r²SCAN, and missed in the other two. 55 of 57 were found, and missed by 0.13 eV on average (10% of the gap), and by up to 0.67. DD-r²SCAN's missed by 0.13, HISS's by 0.18 and r²SCAN's by 0.28. Differences within a host missed by 0.14 eV, which is 90% of their mean size, though those over 0.2 eV had the right sign in 93% of pairs. The only three in oxides (Ga₂O₃ and ZnO) were all about 0.4 eV too shallow (34 to 71% of their depth). HSE06's gaps of GaN and AlN are 8% too narrow, and the other hybrids' 5 to 16% too wide. Oxides' gaps may be further off.", "relaxation_energies": "Missed. 20 were too large by 0.17 eV on average (53% of the measured mean), as an offset and not a factor, and the other hybrids' were larger still. In GaN about 0.07 eV of that comes from how the measured ones are defined. Changes within a host were good to 28%, and those over 0.1 eV had the right sign in 96% of pairs. Ten phonon energies were 37% too low, largely as they leave out the ions beyond the cell.", "light": "Missed. All 16 energies were too low, by 0.45 eV on average (17%; DD-r²SCAN's missed by 12% and HISS's by 11%) and by up to 1.3 in ZnO, though changes over 0.2 eV within a host all had the right sign. Ten widths in GaN were within 11% on average, but their order was unreliable.", "cross_sections": "Missed badly. 30 of 44 got a value. The 16 that release under three times their relaxation energy were off by a median factor of 10, and by up to 10⁵. The other 14 were off by a median factor of about 6,000, and by up to 10¹⁰ or more, nearly all too low, as were all 7 at attractive centres.", "barriers": "Missed. The cross-sections' own had a value for only 11, which missed by 0.02 eV on average, or as much as their size. Of the 16 classical barriers on the curves, 8 were under 0.1 eV, and the rest were 0.12 to 2.3 eV. So a high barrier or a small cross-section here doesn't show that the real capture is slow."}, "known_error": "A random sample, of 69 levels of 25 defects, was repeated in HSE06 in a cell about twice as large, at one k-point. In gaps over 2 eV the levels moved by 0.3% of the gap on average, the relaxation energies by 1.5% of their mean and the barriers by 5% of theirs. In narrower gaps those were 1.3%, 7% and 27%, the last mostly in a few cases. Cross-sections typically moved under twofold, but at worst by over 10⁵ (in Ge). By the later, fuller set of those repeats, about one in nine distances between the minima, and one in seven Huang–Rhys factors, moved by 10% or more. Searching 26 crossings in all coordinates changed their barriers by about 20% of their mean, and lowered 5 by over 0.1 eV. In a small cell, VASP's HSE06 repeated 172 sums of the two relaxation energies to 0.3% of their mean in the wider gaps, and to 0.5% in the narrower. In one more it ended in another electronic state, and was 55% higher. A barrier that rests on an extended curve is rough. Searching 47 defects again, with three times the random moves, found a state that was over 0.1 eV lower at 5 of their 154 stable charges (3%), all in oxides.", "definitions": "Q is the mass-weighted distance along the straight line from the higher charge's minimum (x = 0) to the lower's (x = 1). A charge's relaxation energy is its energy at the other's structure above its own minimum. Its phonon energy is from the cell's curvature along Q about that minimum, and its Huang–Rhys factor counts the phonons in its relaxation. A barrier on the curves is the least classical energy at which the two states meet, with the carrier at its band's edge. Tunnelling or a crossing off the line can make a real activation energy far lower, and a repulsive centre's field adds to it. Marcus's is (released − λ)²/4λ, for the mean relaxation energy λ, where the two are within twofold. A capture is inverted if it releases more than the final charge's relaxation energy. Light's energies are vertical ones, between the level and that band's edge. They're given where they lie in the gap and both charges keep the carrier on the defect, and don't show that it glows. A width is at half height, for a Gaussian. It takes one vibration along the line for all those in the cell, and so is narrower than they would give wherever soft and stiff ones both take part. A cross-section is for direct capture by many phonons alone, into one final structure, and is the coefficient over √(3kT/m), with the density-of-states mass. It leaves out capture through excited or hydrogen-like states, other vibrations, Auger capture and light, so a real one can be far larger. The carrier is taken to be in its band, though many oxides trap holes by themselves. A host's atom between the sites, with an empty site beside it, has sometimes just swung aside by about 1 Å, with its bonds whole. A small v is a vacancy.", "notes_with_values_in_HSE06_unless_they_name_another_method": ["Some of these results are doubtful; see the notes after them."], "band_gap_eV": {"HSE06": 3.21, "DD-r²SCAN": 3.69, "HISS": 4.06, "r²SCAN": 2.36}, "level_above_valence_band_eV": {"HSE06": 1.16, "DD-r²SCAN": 1.42, "HISS": 1.58, "r²SCAN": 0.63}, "distance_between_the_minima_u½Å": {"HSE06": 3.56, "DD-r²SCAN": 3.52, "HISS": 3.19, "r²SCAN": 3.59}, "longest_move_of_an_atom_Å": {"HSE06": 0.41, "DD-r²SCAN": 0.41, "HISS": 0.38, "r²SCAN": 0.43}, "part_of_each_relaxation_energy_from_ions_beyond_the_cell_eV": 0.14, "states": [{"charge": 1, "net_spin_μB": 1, "structure_in_HSE06": "One O lies 0.74 Å from a 4-fold site of N, with 1 N at 1.33 Å and 2 Ga at 1.95 Å. Of the host's other atoms, these have drawn apart: Ga–N from 1.95 to 2.72 Å and Ga–N from 1.95 to 2.70 Å.", "relaxation_is_a_rough_one_from_an_extended_curve_in": "r²SCAN", "relaxation_energy_eV": {"HSE06": 1.27, "DD-r²SCAN": 1.32, "HISS": 1.39, "r²SCAN": 1.08}, "phonon_energy_meV": {"HSE06": 29, "DD-r²SCAN": 30, "HISS": 32, "r²SCAN": 28}, "Huang_Rhys_factor": {"HSE06": 41.0, "DD-r²SCAN": 41.0, "HISS": 41.0, "r²SCAN": 35.0}}, {"charge": 0, "net_spin_μB": 0, "structure_in_HSE06": "One O lies 0.93 Å from a 4-fold site of N, with 1 N at 1.43 Å and 2 Ga at 1.81 to 1.95 Å. Of the host's other atoms, these have drawn apart: Ga–N from 1.95 to 2.93 Å.", "relaxation_energy_eV": {"HSE06": 0.95, "DD-r²SCAN": 0.96, "HISS": 0.96, "r²SCAN": 0.88}, "phonon_energy_meV": {"HSE06": 35, "DD-r²SCAN": 35, "HISS": 35, "r²SCAN": 33}, "Huang_Rhys_factor": {"HSE06": 25.0, "DD-r²SCAN": 25.0, "HISS": 25.0, "r²SCAN": 24.0}}], "electron_capture": {"reaction": "O_i(+1) + e⁻ → O_i(0)", "centre": "attractive", "energy_released_eV": {"HSE06": 2.06, "DD-r²SCAN": 2.27, "HISS": 2.48, "r²SCAN": 1.73}, "barrier_on_the_curves_eV": {"HSE06": "not found, as the level stops moving", "DD-r²SCAN": "not found, as the level stops moving", "HISS": "not found, as the level stops moving", "r²SCAN": "not found, as the level stops moving"}, "Marcus's_barrier_eV": {"HSE06": 0.2, "DD-r²SCAN": 0.28, "HISS": 0.36, "r²SCAN": 0.15}, "emitted_light_eV": {"HSE06": 1.11, "DD-r²SCAN": 1.31, "HISS": 1.52, "r²SCAN": 0.86}, "its_width_at_0_K_eV": {"HSE06": 0.33, "DD-r²SCAN": 0.34, "HISS": 0.36, "r²SCAN": 0.32}, "absorbed_light_that_frees_the_carrier_eV": {"DD-r²SCAN": 3.59, "HISS": 3.87}, "no_cross_section": "The curves give none."}, "hole_capture": {"reaction": "O_i(0) + h⁺ → O_i(+1)", "centre": "neutral", "energy_released_eV": {"HSE06": 1.16, "DD-r²SCAN": 1.42, "HISS": 1.58, "r²SCAN": 0.63}, "barrier_rests_on_an_extended_curve_in": "DD-r²SCAN, HISS and r²SCAN", "barrier_on_the_curves_eV": {"HSE06": 0.0, "DD-r²SCAN": 0.0, "HISS": 0.01, "r²SCAN": 0.07}, "Marcus's_barrier_eV": {"HSE06": 0.0, "DD-r²SCAN": 0.02, "HISS": 0.03, "r²SCAN": 0.03}, "emitted_light_eV": {"DD-r²SCAN": 0.1, "HISS": 0.18}, "absorbed_light_that_frees_the_carrier_eV": {"HSE06": 2.11, "DD-r²SCAN": 2.38, "HISS": 2.54, "r²SCAN": 1.51}, "direct_multiphonon_cross_section_at_300_K_cm²": {"HSE06": 5.6e-15, "DD-r²SCAN": 5.7e-15, "HISS": 3.6e-15, "r²SCAN": 5.2e-16}, "its_range_among_the_hybrids_in_decades": 0.2, "in_HSE06": {"coupling_eV_per_u½Å": 0.013, "coupling_taken_at": "O_i(+1)", "Sommerfeld_factor_at_300_K": 1.0, "coefficient_at_300_K_cm³_per_s": 5.6e-08, "cross_section_cm²": {"150 K": 9.2e-15, "450 K": 4e-15}, "its_activation_energy_near_300_K_eV": -0.02}}, "agreement_between_methods": {"the_level_lies": {"in the gap's lower half": "HSE06, DD-r²SCAN, HISS and r²SCAN"}, "the_electron's_capture_is": {"inverted": "HSE06, DD-r²SCAN, HISS and r²SCAN"}, "the_hole's_capture_is": {"not inverted": "HSE06 and r²SCAN", "inverted": "DD-r²SCAN and HISS"}, "range_of_λ_among_the_hybrids_as_percent_of_its_mean": 6}, "atoms_in_HSE06": {"orbital_that_takes_the_carrier": "By Löwdin's projections at x = 0.5 and one k-point, which can make like atoms differ, it has 61% on N1 (mostly p) and 15% on O1 (mostly p), and 2% on the half of the atoms that is furthest from the defect.", "bonds_and_near_distances_that_change_most_Å_from_+1_to_0": ["Ga2–N1 2.698 → 2.112", "Ga1–O1 1.950 → 1.812", "O1–N1 1.333 → 1.433", "Ga2–N3 1.892 → 1.938", "Ga2–N2 1.892 → 1.938", "Ga3–N4 1.972 → 1.929"], "columns": "atom | place at x = 0, in Å from the defect's middle | move to x = 1, in Å | moments at x = 0 and 1, in μB | Bader charges likewise", "nearest_atoms": ["O1 | 0.00 0.00 0.00 | 0.04 -0.02 -0.24 | 0.16 0.00 | -0.88 -0.97", "N1 | -0.94 0.54 0.78 | 0.31 -0.18 0.20 | 0.63 0.00 | -0.52 -1.00", "Ga1 | -0.44 0.26 -1.88 | -0.03 0.02 -0.07 | 0.02 0.00 | 1.74 1.75", "Ga2 | 1.38 -0.79 1.13 | -0.18 0.10 0.04 | 0.02 0.00 | 1.72 1.78", "N2 | 1.14 -2.54 0.44 | -0.02 0.05 0.03 | 0.01 0.00 | -1.68 -1.68", "N3 | 2.77 0.28 0.44 | -0.05 0.00 0.03 | 0.01 0.00 | -1.68 -1.68", "N4 | 1.08 -0.62 3.02 | 0.04 -0.03 0.10 | 0.00 0.00 | -1.68 -1.68", "Ga3 | 2.69 0.30 3.69 | 0.01 -0.01 0.02 | 0.00 0.00 | 1.69 1.69"]}, "curves_in_HSE06": {"columns": "x | Q in u½Å | the cell's energy in eV above its own minimum, of O_i(+1) | of O_i(0). Brackets mark a point that the curve leaves out, as one charge's electrons are changing their state there or before it, and a dash one that wasn't obtained.", "points": ["-1.33 | -4.73 | 2.591 | (3.865)", "-0.99 | -3.53 | 1.409 | 2.664", "-0.67 | -2.38 | 0.619 | 1.825", "-0.34 | -1.22 | 0.154 | 1.234", "0.00 | 0.00 | 0.000 | 0.804", "0.25 | 0.89 | 0.076 | 0.543", "0.50 | 1.78 | 0.296 | 0.297", "0.75 | 2.67 | 0.652 | 0.091", "1.00 | 3.56 | 1.123 | 0.000", "1.33 | 4.72 | (1.613) | 0.245", "1.49 | 5.32 | – | 0.639", "1.69 | 6.01 | – | 1.455", "1.86 | 6.63 | – | 2.670"]}, "host_crystal": {"primitive_cell_Å": ["3.1839 0.0000 0.0000", "-1.5920 2.7574 0.0000", "0.0000 0.0000 5.1846"], "supercell_matrix": [[3, -1, 1], [-2, -3, 2], [1, -2, -2]], "nearest_image_Å": 12.6, "means_over_directions_in_r²SCAN": {"optical_permittivity": 5.43, "static_permittivity": 9.95, "mean_longitudinal_optical_phonon_meV": 91}, "masses_of_one_band_and_valley_in_HSE06": {"electron": {"density_of_states": 0.2, "harmonic_mean": 0.2}, "hole": {"density_of_states": 1.4, "harmonic_mean": 0.51}}}, "notes_on_the_results": {"notes_with_values_in_HSE06_unless_they_name_another_method": ["The search for starts, in HSE06 or r²SCAN, met a state a little under its own lowest O_i(+1), at this charge or another, in which the host had rearranged further or another defect had formed. That state wasn't taken as a start.", "In HSE06, DD-r²SCAN, HISS and r²SCAN the level stops moving along the line before it reaches the conduction band. An excited state, which an extended curve may follow, or other motions could still take it there, so this doesn't show that electrons are captured slowly."]}, "run_times": ["HSE06 relaxation and search for lower electronic states in our DFT code, 3 runs (157 atoms): 20 to 27 s each on one H100.", "HSE06 in our DFT code: both charges' relaxations, the points of both curves, and the searches for lower electronic states (157 atoms): 159 s on one H100.", "HSE06 relaxation of the perfect supercell, and band edges in the primitive cell, in our DFT code (156 atoms): 16 s on one H200.", "HSE06 electron–phonon couplings with the band edges in our DFT code (157 atoms): 132 s on one H100.", "DD-r²SCAN in our DFT code: both charges' relaxations, the points of both curves, and the searches for lower electronic states (157 atoms): 188 s on one H100.", "DD-r²SCAN relaxation of the perfect supercell, and band edges in the primitive cell, in our DFT code (156 atoms): 14 s on one H200.", "HISS in our DFT code: both charges' relaxations, the points of both curves, and the searches for lower electronic states (157 atoms): 215 s on one H100.", "HISS relaxation of the perfect supercell, and band edges in the primitive cell, in our DFT code (156 atoms): 27 s on one H200.", "r²SCAN in our DFT code: both charges' relaxations, the points of both curves, and the searches for lower electronic states (157 atoms): 626 s on 32 vCPUs (AMD EPYC).", "r²SCAN relaxation of the perfect supercell, and band edges in the primitive cell, in our DFT code (156 atoms): 72 s on 32 vCPUs (Intel Xeon)."]}